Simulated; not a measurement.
{"material": "Ti₂Pd on 6H-SiC(000-1)", "family": "contacts to silicon carbide", "design": {"semiconductor": "6H-SiC", "face": "(000-1)", "contact": "Ti2Pd"}, "name": "Ti₂Pd on 6H-SiC(000-1)", "semiconductor": "6H-SiC", "semiconductor_face": "(000-1)", "contact": "Ti2Pd", "contact_structure": "relaxed from COD 1522585", "contact_space_group": "I4/mmm", "spin": "none, so any magnetic order is left out", "terminating_element": null, "segregated_element": null, "method": "Periodic cells of alternating semiconductor and contact, each with two interfaces and its own orientation of the contact, which takes the strain. The learned potential PET-MAD chose each cell's endings and arrangement. Our DFT code then relaxed all but the semiconductor's middle in r²SCAN (PAW, 480 eV). A barrier joins r²SCAN's Fermi level to the bulk's HSE06 band edges through the electrostatic potential in that middle, with spin–orbit coupling in the valence edge. It is the named face's, and the interface energy is the mean of that face's and the opposite one's. The interface energy is against the bulk semiconductor and the strained contact, whose strain energy is the learned potential's, at the chemical potentials given, which are in the middle of any range that is left free, and against the pure element for any added atoms. That with no reservoir has each cell at the potentials that favour it least, of those that the two crystals allow. A relaxation has settled once its forces are under 0.12 eV/Å and the next step promises under 0.03 eV, or once they are under 0.35 eV/Å and two steps have gained under 0.03 eV.", "check_against_measurements": {"summary": "This method failed its comparison with measurements on such contacts. Against 8 published barriers of cleanly laid or reacted contacts on bare 6H-SiC, it was 0.39 eV off (root mean square), and 0.18 eV too high on average. Seven more, on oxygen-covered 3C-SiC, were 0.71 eV too low. Over all 15, the difference between two contacts was 0.51 eV off, which is worse than the 0.41 eV of predicting none, and had the right sign in only 12 of 23 pairs that differ by 0.2 eV or more. Most compounds, and interface energies, are unchecked. The calculated gaps are 0.11 to 0.14 eV under the measured ones in Hara's thesis (Kyoto University). So these values are this method's, and aren't known to be a real contact's.", "properties": {}}, "notes": ["on this polar face the barrier is rough, as the potential's slope in the semiconductor's middle is followed in a straight line to the face", "every interface is clean and at 0 K; the search lets the outer 3 to 4 Å of each crystal mix, which for a reactive metal can take up most or all of the contact, as that may be only 11 Å thick", "the search is short and can miss the lowest arrangement, and the barriers have no image lowering or band bending", "the k-mesh is shifted to leave out the zone's centre, so states at a band's very edge aren't sampled; a negative barrier means that the Fermi level lies in the band, and its size is rough", "VASP supplied the band edges' small steps from the k-mesh to the true extrema, and the spin–orbit shift", "the search could add or remove outer atoms, so the element that meets the contact needn't be the one that usually ends this face"], "electron_barrier_eV": 0.6, "hole_barrier_eV": 2.31, "hse06_band_gap_eV": 2.91, "interface_energy_J_per_m2": 1.23, "interface_energy_with_no_reservoir_J_per_m2": 1.57, "values_are": "means over the cells", "cells_without_a_result": 0, "barrier_standard_error_eV": 0.19, "barrier_standard_error_is": "from the 0.27 eV by which such a contact's cells usually scatter", "chemical_potentials_against_the_elements_eV": {"Si": -0.36, "C": -0.36, "Ti": -0.35, "Pd": -0.7}, "cells": [{"contact_face": "(101)", "contact_strains_percent": [2.4, -0.8], "area_angstrom2": 65.6, "formula": "C69Pd17Si64Ti41", "electron_barrier_eV": 0.46, "hole_barrier_eV": 2.45, "interface_energy_J_per_m2": 1.16, "rough_electron_barrier_at_the_opposite_face_eV": 1.23, "k_mesh": [4, 4, 1], "largest_force_eV_per_angstrom": 0.112, "relaxation_settled": true, "thickest_mixed_layer_angstrom": 0.4, "contact_atoms": 58, "contact_atoms_over_3.6_angstrom_from_the_semiconductors": 35, "structure_from_the_learned_potential": {"lattice_angstrom": [[6.153, 0.0, 0.0], [0.0, 10.658, 0.0], [0.001, 2.831, 34.794]], "species": ["Ti", "Ti", "Ti", "Ti", "Pd", "Pd", "Pd", "Pd", "Ti", "Ti", "Ti", "Ti", "Ti", "Ti", "C", "C", "Ti", "Ti", "C", "C", "Pd", "C", "Ti", "Si", "Si", "Si", "Si", "Si", "Si", "C", "C", "Si", "C", "C", "C", "C", "C", "C", "Si", "Si", "Si", "Si", "Si", "Si", "Si", "Si", "Si", "C", "C", "C", "C", "C", "C", "C", "C", "Si", "Si", "Si", "Si", "Si", "Si", "Si", "Si", "C", "C", "C", "C", "C", "C", "C", "C", "Si", "Si", "Si", "Si", "Si", "Si", "Si", "Si", "C", "C", "C", "C", "C", "C", "C", "C", "Si", "Si", "Si", "Si", "Si", "Si", "Si", "Si", "C", "C", "C", "C", "C", "C", "C", "C", "Si", "Si", "Si", "Si", "Si", "Si", "Si", "Si", "C", "C", "C", "C", "C", "C", "C", "C", "Si", "Si", "Si", "Si", "Si", "Si", "Si", "Si", "C", "C", "C", "C", "C", "C", "C", "C", "Si", "Si", "Si", "Si", "Si", "Si", "Si", "Si", "C", "C", "C", "C", "C", "C", "C", "C", "Ti", "Ti", "Ti", "Ti", "Ti", "Ti", "Ti", "Ti", "Pd", "Pd", "Pd", "Pd", "Ti", "Ti", "Ti", "Ti", "Ti", "Ti", "Ti", "Ti", "Pd", "Pd", "Pd", "Pd", "Ti", "Ti", "Ti", "Ti", "Ti", "Ti", "Ti", "Ti", "Pd", "Pd", "Pd", "Pd", "Ti", "Ti", "Ti", "Ti"], "cartesian_positions_angstrom": [[4.616, 1.136, -13.454], [1.54, 1.131, -13.39], [3.072, 6.285, -13.234], [6.162, 6.286, -13.234], [1.541, 8.723, -12.532], [4.618, 8.641, -12.51], [6.15, 3.073, -12.404], [3.086, 3.076, -12.404], [3.146, 0.002, -11.391], [6.087, 0.004, -11.392], [1.539, 4.873, -10.952], [4.615, 4.964, -10.88], [2.975, 7.344, -10.694], [0.106, 7.344, -10.694], [3.061, 3.617, -9.988], [6.172, 3.617, -9.988], [1.54, 2.228, -10.041], [4.617, 2.256, -10.279], [4.618, 0.34, -9.777], [1.541, 6.392, -9.706], [1.537, 9.562, -9.77], [4.617, 6.672, -9.73], [4.616, 8.95, -9.511], [6.14, 3.606, -8.053], [3.092, 3.606, -8.052], [4.617, 0.767, -7.909], [1.539, 6.234, -7.901], [4.616, 6.279, -7.928], [1.539, 0.774, -7.88], [1.539, 2.67, -7.444], [4.616, 2.638, -7.429], [0.108, 8.905, -7.719], [6.143, 5.342, -7.298], [3.088, 5.343, -7.297], [3.077, 0.02, -7.139], [4.616, 8.042, -7.235], [0.003, 0.02, -7.138], [1.539, 7.933, -7.09], [2.97, 8.904, -7.718], [6.148, 5.324, -5.389], [1.54, 7.972, -5.255], [0.001, 0.016, -5.291], [1.54, 2.665, -5.439], [3.082, 5.323, -5.389], [4.616, 8.014, -5.333], [3.078, 10.673, -5.29], [4.617, 2.659, -5.437], [4.615, 6.221, -4.742], [6.153, 8.887, -4.688], [4.616, 0.91, -4.711], [6.153, 3.542, -4.781], [1.538, 6.185, -4.712], [3.079, 8.886, -4.689], [1.539, 0.914, -4.714], [3.081, 3.542, -4.781], [4.615, 6.217, -2.831], [6.153, 8.882, -2.831], [4.615, 0.888, -2.831], [6.153, 3.553, -2.831], [1.538, 6.217, -2.831], [3.077, 8.882, -2.831], [1.538, 0.888, -2.831], [3.077, 3.553, -2.831], [3.077, 7.105, -2.204], [4.615, 9.77, -2.204], [3.077, 1.776, -2.204], [4.615, 4.441, -2.204], [6.153, 7.105, -2.204], [1.538, 9.77, -2.204], [6.153, 1.776, -2.204], [1.538, 4.441, -2.204], [3.077, 7.105, -0.317], [4.615, 9.77, -0.317], [3.077, 1.776, -0.317], [4.615, 4.441, -0.317], [6.153, 7.105, -0.317], [1.538, 9.77, -0.317], [6.153, 1.776, -0.317], [1.538, 4.441, -0.317], [6.153, 5.329, 0.307], [1.538, 7.993, 0.307], [0.0, 0.0, 0.307], [1.538, 2.664, 0.307], [3.077, 5.329, 0.307], [4.615, 7.993, 0.307], [3.077, 10.658, 0.307], [4.615, 2.664, 0.307], [6.153, 5.329, 2.2], [1.538, 7.993, 2.2], [0.0, 0.0, 2.2], [1.538, 2.664, 2.2], [3.077, 5.329, 2.2], [4.615, 7.993, 2.2], [3.077, 10.658, 2.2], [4.615, 2.664, 2.2], [3.077, 7.105, 2.831], [4.615, 9.77, 2.831], [3.077, 1.776, 2.831], [4.615, 4.441, 2.831], [6.153, 7.105, 2.831], [1.538, 9.77, 2.831], [6.153, 1.776, 2.831], [1.538, 4.441, 2.831], [3.077, 7.102, 4.716], [4.615, 9.763, 4.715], [3.077, 1.776, 4.709], [4.615, 4.442, 4.712], [6.153, 7.102, 4.716], [1.538, 9.764, 4.715], [6.153, 1.776, 4.709], [1.538, 4.442, 4.712], [4.615, 6.216, 5.356], [6.154, 8.875, 5.356], [4.615, 0.885, 5.34], [6.153, 3.554, 5.344], [1.538, 6.216, 5.356], [3.076, 8.876, 5.356], [1.538, 0.885, 5.34], [3.076, 3.554, 5.344], [4.614, 0.884, 7.206], [1.538, 0.885, 7.206], [3.076, 3.555, 7.215], [-0.001, 3.554, 7.215], [1.537, 6.221, 7.232], [4.614, 6.221, 7.232], [-0.001, 8.867, 7.234], [3.076, 8.868, 7.234], [4.614, 2.66, 7.834], [1.538, 2.661, 7.833], [-0.0, 10.652, 7.837], [3.076, 10.652, 7.837], [-0.001, 5.329, 7.864], [3.076, 5.33, 7.864], [1.538, 7.99, 7.887], [4.614, 7.99, 7.887], [4.617, 2.656, 9.701], [1.541, 2.656, 9.701], [0.002, 10.648, 9.7], [3.079, 10.648, 9.7], [0.002, 5.339, 9.744], [3.078, 5.339, 9.744], [1.54, 7.974, 9.785], [4.616, 7.974, 9.786], [4.616, 0.886, 10.354], [1.54, 0.886, 10.354], [3.079, 3.533, 10.369], [0.002, 3.533, 10.369], [0.002, 8.882, 10.441], [3.078, 8.882, 10.441], [1.539, 6.212, 10.444], [4.616, 6.212, 10.444], [4.615, 4.399, 11.835], [1.538, 4.399, 11.834], [1.542, 9.904, 11.875], [4.618, 9.903, 11.875], [3.077, 1.726, 11.923], [0.0, 1.726, 11.923], [3.078, 6.845, 12.222], [0.001, 6.845, 12.222], [1.542, 8.44, 13.865], [4.618, 8.441, 13.866], [3.077, 3.285, 13.885], [0.004, 3.285, 13.885], [3.078, 0.037, 14.377], [0.001, 0.037, 14.377], [4.616, 5.424, 14.451], [1.539, 5.426, 14.449], [1.54, 2.064, 15.644], [3.078, 7.436, 15.629], [4.616, 2.064, 15.64], [-0.0, 7.436, 15.629], [1.541, 9.544, 16.477], [3.075, 4.313, 16.494], [4.618, 9.544, 16.481], [0.005, 4.313, 16.494], [1.539, 6.234, 17.541], [3.08, 0.782, 17.57], [4.616, 6.228, 17.548], [0.0, 0.782, 17.57], [1.54, 3.01, 18.39], [3.078, 8.365, 18.536], [4.616, 3.017, 18.376], [0.002, 8.365, 18.536], [1.54, 10.343, 19.615], [3.062, 5.037, 19.422], [4.617, 10.337, 19.624], [0.019, 5.037, 19.423], [1.541, 7.07, 20.501], [3.085, 1.841, 20.387], [4.618, 7.065, 20.511], [-0.006, 1.841, 20.388]]}, "structure_relaxed_in_r2scan": {"lattice_angstrom": [[6.153, 0.0, 0.0], [0.0, 10.658, 0.0], [0.001, 2.785, 34.807]], "species": ["Ti", "Ti", "Ti", "Ti", "Pd", "Pd", "Pd", "Pd", "Ti", "Ti", "Ti", "Ti", "Ti", "Ti", "C", "C", "Ti", "Ti", "C", "C", "Pd", "C", "Ti", "Si", "Si", "Si", "Si", "Si", "Si", "C", "C", "Si", "C", "C", "C", "C", "C", "C", "Si", "Si", "Si", "Si", "Si", "Si", "Si", "Si", "Si", "C", "C", "C", "C", "C", "C", "C", "C", "Si", "Si", "Si", "Si", "Si", "Si", "Si", "Si", "C", "C", "C", "C", "C", "C", "C", "C", "Si", "Si", "Si", "Si", "Si", "Si", "Si", "Si", "C", "C", "C", "C", "C", "C", "C", "C", "Si", "Si", "Si", "Si", "Si", "Si", "Si", "Si", "C", "C", "C", "C", "C", "C", "C", "C", "Si", "Si", "Si", "Si", "Si", "Si", "Si", "Si", "C", "C", "C", "C", "C", "C", "C", "C", "Si", "Si", "Si", "Si", "Si", "Si", "Si", "Si", "C", "C", "C", "C", "C", "C", "C", "C", "Si", "Si", "Si", "Si", "Si", "Si", "Si", "Si", "C", "C", "C", "C", "C", "C", "C", "C", "Ti", "Ti", "Ti", "Ti", "Ti", "Ti", "Ti", "Ti", "Pd", "Pd", "Pd", "Pd", "Ti", "Ti", "Ti", "Ti", "Ti", "Ti", "Ti", "Ti", "Pd", "Pd", "Pd", "Pd", "Ti", "Ti", "Ti", "Ti", "Ti", "Ti", "Ti", "Ti", "Pd", "Pd", "Pd", "Pd", "Ti", "Ti", "Ti", "Ti"], "cartesian_positions_angstrom": [[4.616, 1.145, -13.472], [1.539, 1.13, -13.404], [3.062, 6.273, -13.228], [6.169, 6.273, -13.228], [1.539, 8.77, -12.579], [4.616, 8.672, -12.534], [6.174, 3.106, -12.501], [3.057, 3.106, -12.5], [3.167, 0.007, -11.438], [6.063, 0.007, -11.439], [1.539, 4.834, -10.918], [4.616, 4.96, -10.809], [2.96, 7.332, -10.706], [0.118, 7.332, -10.706], [3.071, 3.595, -9.953], [6.16, 3.595, -9.953], [1.539, 2.168, -10.189], [4.615, 2.263, -10.458], [4.615, 0.394, -9.789], [1.539, 6.378, -9.696], [1.538, 9.557, -9.804], [4.616, 6.693, -9.731], [4.615, 8.978, -9.522], [6.142, 3.571, -8.029], [3.088, 3.571, -8.029], [4.615, 0.772, -7.915], [1.539, 6.213, -7.888], [4.615, 6.275, -7.912], [1.538, 0.779, -7.908], [1.538, 2.658, -7.388], [4.615, 2.624, -7.39], [0.116, 8.885, -7.749], [6.138, 5.322, -7.296], [3.092, 5.322, -7.296], [3.074, 0.001, -7.157], [4.615, 8.039, -7.226], [0.003, 0.001, -7.157], [1.539, 7.92, -7.103], [2.961, 8.885, -7.749], [6.147, 5.32, -5.391], [1.538, 7.971, -5.264], [0.001, 0.012, -5.303], [1.539, 2.663, -5.42], [3.083, 5.32, -5.391], [4.615, 8.014, -5.338], [3.076, 10.67, -5.303], [4.616, 2.653, -5.423], [4.615, 6.222, -4.737], [6.153, 8.887, -4.687], [4.615, 0.902, -4.705], [6.15, 3.544, -4.763], [1.538, 6.187, -4.709], [3.077, 8.887, -4.687], [1.538, 0.908, -4.708], [3.081, 3.544, -4.763], [4.615, 6.217, -2.831], [6.153, 8.882, -2.831], [4.615, 0.888, -2.831], [6.153, 3.553, -2.831], [1.538, 6.217, -2.831], [3.077, 8.882, -2.831], [1.538, 0.888, -2.831], [3.077, 3.553, -2.831], [3.077, 7.105, -2.204], [4.615, 9.77, -2.204], [3.077, 1.776, -2.204], [4.615, 4.441, -2.204], [6.153, 7.105, -2.204], [1.538, 9.77, -2.204], [6.153, 1.776, -2.204], [1.538, 4.441, -2.204], [3.077, 7.105, -0.317], [4.615, 9.77, -0.317], [3.077, 1.776, -0.317], [4.615, 4.441, -0.317], [6.153, 7.105, -0.317], [1.538, 9.77, -0.317], [6.153, 1.776, -0.317], [1.538, 4.441, -0.317], [6.153, 5.329, 0.307], [1.538, 7.993, 0.307], [0.0, 0.0, 0.307], [1.538, 2.664, 0.307], [3.077, 5.329, 0.307], [4.615, 7.993, 0.307], [3.077, 10.658, 0.307], [4.615, 2.664, 0.307], [6.153, 5.329, 2.2], [1.538, 7.993, 2.2], [0.0, 0.0, 2.2], [1.538, 2.664, 2.2], [3.077, 5.329, 2.2], [4.615, 7.993, 2.2], [3.077, 10.658, 2.2], [4.615, 2.664, 2.2], [3.077, 7.105, 2.831], [4.615, 9.77, 2.831], [3.077, 1.776, 2.831], [4.615, 4.441, 2.831], [6.153, 7.105, 2.831], [1.538, 9.77, 2.831], [6.153, 1.776, 2.831], [1.538, 4.441, 2.831], [3.077, 7.101, 4.719], [4.615, 9.764, 4.715], [3.077, 1.777, 4.712], [4.615, 4.441, 4.717], [6.154, 7.101, 4.719], [1.538, 9.764, 4.715], [6.154, 1.776, 4.712], [1.538, 4.44, 4.717], [4.615, 6.213, 5.358], [6.153, 8.874, 5.351], [4.615, 0.885, 5.339], [6.153, 3.553, 5.35], [1.539, 6.212, 5.358], [3.077, 8.875, 5.351], [1.539, 0.884, 5.338], [3.077, 3.553, 5.35], [4.615, 0.882, 7.215], [1.539, 0.881, 7.214], [3.077, 3.551, 7.234], [0.0, 3.551, 7.234], [1.539, 6.218, 7.247], [4.615, 6.218, 7.247], [0.0, 8.867, 7.238], [3.077, 8.867, 7.237], [4.615, 2.654, 7.844], [1.538, 2.654, 7.844], [0.0, 10.65, 7.838], [3.077, 10.65, 7.838], [0.0, 5.326, 7.882], [3.077, 5.326, 7.882], [1.539, 7.988, 7.88], [4.615, 7.988, 7.879], [4.616, 2.65, 9.721], [1.539, 2.65, 9.72], [0.001, 10.648, 9.712], [3.077, 10.648, 9.712], [0.001, 5.343, 9.778], [3.077, 5.343, 9.777], [1.539, 7.981, 9.783], [4.616, 7.98, 9.782], [4.616, 0.874, 10.355], [1.539, 0.874, 10.354], [3.077, 3.524, 10.364], [0.001, 3.524, 10.364], [0.0, 8.881, 10.414], [3.077, 8.881, 10.414], [1.539, 6.233, 10.454], [4.616, 6.233, 10.454], [4.616, 4.408, 11.789], [1.539, 4.407, 11.79], [1.539, 9.881, 11.846], [4.616, 9.88, 11.845], [3.077, 1.724, 11.881], [0.0, 1.724, 11.881], [3.078, 6.812, 12.225], [0.001, 6.812, 12.225], [1.54, 8.452, 13.844], [4.616, 8.456, 13.847], [3.078, 3.362, 13.865], [0.001, 3.362, 13.865], [3.077, 0.075, 14.367], [0.003, 0.075, 14.367], [4.617, 5.447, 14.466], [1.54, 5.447, 14.465], [1.54, 2.067, 15.568], [3.081, 7.429, 15.605], [4.617, 2.066, 15.569], [-0.001, 7.429, 15.605], [1.54, 9.54, 16.498], [3.078, 4.295, 16.522], [4.617, 9.545, 16.504], [0.002, 4.295, 16.522], [1.54, 6.271, 17.55], [3.077, 0.83, 17.52], [4.617, 6.26, 17.564], [0.003, 0.83, 17.52], [1.54, 3.018, 18.389], [3.084, 8.387, 18.512], [4.617, 3.01, 18.387], [-0.004, 8.387, 18.512], [1.54, 10.323, 19.581], [3.064, 5.03, 19.416], [4.617, 10.349, 19.582], [0.017, 5.03, 19.416], [1.54, 7.101, 20.458], [3.075, 1.83, 20.35], [4.617, 7.092, 20.488], [0.005, 1.83, 20.35]]}}, {"contact_face": "(110)", "contact_strains_percent": [2.3, -1.9], "area_angstrom2": 65.6, "formula": "C72Pd16Si72Ti36", "electron_barrier_eV": 0.74, "hole_barrier_eV": 2.17, "interface_energy_J_per_m2": 1.29, "rough_electron_barrier_at_the_opposite_face_eV": 0.77, "k_mesh": [6, 2, 1], "largest_force_eV_per_angstrom": 0.079, "relaxation_settled": true, "thickest_mixed_layer_angstrom": 0.0, "contact_atoms": 52, "contact_atoms_over_3.6_angstrom_from_the_semiconductors": 36, "structure_from_the_learned_potential": {"lattice_angstrom": [[4.615, 2.664, 0.0], [-6.153, 10.658, 0.0], [0.042, -4.164, 35.436]], "species": ["Ti", "Ti", "Ti", "Ti", "Ti", "Ti", "Pd", "Pd", "Pd", "Pd", "Pd", "Ti", "Ti", "Ti", "Ti", "Ti", "Ti", "Si", "Si", "Si", "Si", "Si", "Si", "Si", "Si", "C", "C", "C", "C", "C", "C", "C", "C", "Si", "Si", "Si", "Si", "Si", "Si", "Si", "Si", "C", "C", "C", "C", "C", "C", "C", "C", "Si", "Si", "Si", "Si", "Si", "Si", "Si", "Si", "C", "C", "C", "C", "C", "C", "C", "C", "Si", "Si", "Si", "Si", "Si", "Si", "Si", "Si", "C", "C", "C", "C", "C", "C", "C", "C", "Si", "Si", "Si", "Si", "Si", "Si", "Si", "Si", "C", "C", "C", "C", "C", "C", "C", "C", "Si", "Si", "Si", "Si", "Si", "Si", "Si", "Si", "C", "C", "C", "C", "C", "C", "C", "C", "Si", "Si", "Si", "Si", "Si", "Si", "Si", "Si", "C", "C", "C", "C", "C", "C", "C", "C", "Si", "Si", "Si", "Si", "Si", "Si", "Si", "Si", "C", "C", "C", "C", "C", "C", "C", "C", "Si", "Si", "Si", "Si", "Si", "Si", "Si", "Si", "C", "C", "C", "C", "C", "C", "C", "C", "Ti", "Ti", "Ti", "Ti", "Ti", "Ti", "Pd", "Pd", "Pd", "Pd", "Pd", "Ti", "Ti", "Ti", "Ti", "Ti", "Ti", "Ti", "Ti", "Ti", "Ti", "Ti", "Ti", "Pd", "Pd", "Pd", "Ti", "Ti", "Ti", "Ti", "Ti", "Ti", "Pd", "Pd", "Pd"], "cartesian_positions_angstrom": [[2.271, 4.851, -14.638], [0.982, 2.378, -14.614], [0.259, 6.794, -14.645], [-3.218, 11.012, -14.596], [-2.884, 6.497, -14.551], [-4.744, 8.624, -14.536], [-1.031, 4.477, -14.584], [4.232, 2.728, -14.549], [-1.505, 8.859, -14.513], [-1.312, 6.398, -12.458], [-1.7, 11.474, -12.415], [2.971, 3.477, -12.342], [0.032, 8.975, -12.332], [-3.093, 8.863, -12.316], [1.676, 6.377, -12.332], [0.03, 3.604, -12.327], [-4.728, 11.428, -12.327], [-3.032, 7.084, -10.388], [-3.073, 12.39, -10.384], [-0.018, 7.108, -10.379], [-0.015, 1.772, -10.385], [-1.544, 9.808, -10.375], [1.549, 4.466, -10.368], [-4.656, 9.719, -10.366], [-1.513, 4.5, -10.366], [0.002, 8.894, -9.788], [3.068, 3.535, -9.788], [-3.071, 8.876, -9.782], [-4.632, 11.523, -9.783], [0.007, 3.563, -9.786], [1.549, 6.248, -9.781], [-1.522, 6.232, -9.679], [-1.555, 11.541, -9.674], [3.074, 3.544, -7.88], [-4.621, 11.535, -7.878], [0.003, 8.89, -7.878], [-3.075, 8.882, -7.875], [0.003, 3.557, -7.88], [1.541, 6.23, -7.877], [-1.532, 6.227, -7.825], [-1.544, 11.544, -7.822], [3.078, 5.329, -7.276], [1.536, 2.659, -7.27], [-4.607, 7.993, -7.248], [0.012, 5.328, -7.252], [1.536, 7.997, -7.249], [-1.534, 8.009, -7.247], [4.609, 2.671, -7.247], [-3.088, 10.653, -7.246], [-4.609, 7.992, -5.346], [-3.082, 10.656, -5.346], [-3.079, 5.33, -5.347], [-1.536, 8.001, -5.346], [-1.537, 2.665, -5.359], [0.008, 5.327, -5.349], [-0.0, 0.005, -5.346], [1.539, 2.664, -5.357], [-1.539, 11.546, -4.727], [1.538, 0.891, -4.722], [0.001, 8.883, -4.718], [-3.076, 8.882, -4.718], [1.542, 6.217, -4.724], [-1.536, 6.218, -4.727], [3.075, 3.555, -4.727], [0.001, 3.55, -4.728], [-1.538, 11.546, -2.831], [1.538, 0.888, -2.831], [0.0, 8.882, -2.831], [-3.077, 8.882, -2.831], [1.538, 6.217, -2.831], [-1.538, 6.217, -2.831], [3.077, 3.553, -2.831], [0.0, 3.553, -2.831], [-3.077, 12.434, -2.204], [0.0, 1.776, -2.204], [-1.538, 9.77, -2.204], [-4.615, 9.77, -2.204], [0.0, 7.105, -2.204], [-3.077, 7.105, -2.204], [1.538, 4.441, -2.204], [-1.538, 4.441, -2.204], [-3.077, 12.434, -0.317], [0.0, 1.776, -0.317], [-1.538, 9.77, -0.317], [-4.615, 9.77, -0.317], [0.0, 7.105, -0.317], [-3.077, 7.105, -0.317], [1.538, 4.441, -0.317], [-1.538, 4.441, -0.317], [-4.615, 7.993, 0.307], [-3.077, 10.658, 0.307], [-3.077, 5.329, 0.307], [-1.538, 7.993, 0.307], [-1.538, 2.664, 0.307], [0.0, 5.329, 0.307], [0.0, 0.0, 0.307], [1.538, 2.664, 0.307], [-4.615, 7.993, 2.2], [-3.077, 10.658, 2.2], [-3.077, 5.329, 2.2], [-1.538, 7.993, 2.2], [-1.538, 2.664, 2.2], [0.0, 5.329, 2.2], [0.0, 0.0, 2.2], [1.538, 2.664, 2.2], [-3.077, 12.434, 2.831], [0.0, 1.776, 2.831], [-1.538, 9.77, 2.831], [-4.615, 9.77, 2.831], [0.0, 7.105, 2.831], [-3.077, 7.105, 2.831], [1.538, 4.441, 2.831], [-1.538, 4.441, 2.831], [-3.075, 12.434, 4.714], [0.003, 1.774, 4.713], [-1.541, 9.767, 4.718], [-4.616, 9.766, 4.716], [-0.0, 7.102, 4.714], [-3.079, 7.104, 4.715], [1.538, 4.438, 4.714], [-1.539, 4.438, 4.715], [-1.541, 11.545, 5.353], [1.542, 0.886, 5.346], [-0.002, 8.878, 5.347], [-3.081, 8.88, 5.354], [1.539, 6.212, 5.348], [-1.54, 6.216, 5.344], [3.079, 3.554, 5.346], [0.0, 3.548, 5.349], [-4.604, 11.543, 7.22], [3.085, 3.56, 7.22], [-1.544, 6.217, 7.221], [-0.005, 8.872, 7.225], [0.001, 3.547, 7.226], [1.535, 6.208, 7.226], [-1.543, 11.545, 7.234], [-3.085, 8.876, 7.236], [-3.076, 5.318, 7.843], [-0.01, 5.321, 7.844], [1.558, 2.661, 7.844], [0.007, 0.014, 7.848], [-0.014, 10.645, 7.86], [-1.545, 7.992, 7.855], [-3.08, 10.655, 7.873], [-1.536, 2.664, 7.873], [1.584, 2.666, 9.716], [-3.05, 5.284, 9.724], [0.016, 0.036, 9.723], [-0.043, 5.298, 9.723], [-0.058, 10.606, 9.746], [-1.558, 8.015, 9.744], [-3.055, 10.639, 9.767], [-1.528, 2.701, 9.767], [-1.557, 11.591, 10.393], [0.028, 8.827, 10.395], [-3.142, 8.845, 10.39], [1.484, 6.182, 10.39], [0.062, 3.531, 10.391], [-1.557, 6.241, 10.403], [3.104, 3.577, 10.441], [-4.591, 11.552, 10.439], [-4.712, 9.661, 11.893], [1.592, 4.501, 11.934], [-0.015, 7.047, 11.94], [3.087, 1.795, 11.953], [-3.19, 6.946, 11.964], [0.12, 1.875, 11.984], [-1.463, 4.534, 12.267], [-1.861, 9.301, 12.324], [-1.65, 7.009, 14.176], [-1.26, 2.497, 14.207], [-2.178, 11.38, 14.236], [1.96, 2.852, 14.215], [1.57, 7.284, 14.256], [-5.51, 11.002, 14.236], [-0.273, 9.364, 14.289], [0.089, 4.901, 14.276], [-3.48, 9.071, 14.338], [-0.096, 7.128, 16.449], [-0.6, 11.57, 16.458], [0.37, 2.659, 16.415], [-3.254, 6.845, 16.458], [-3.809, 11.291, 16.424], [1.802, 5.052, 16.438], [-1.909, 9.231, 16.499], [3.65, 2.998, 16.41], [-1.459, 4.745, 16.493], [-0.313, 9.352, 18.685], [0.643, 0.441, 18.642], [0.129, 4.893, 18.667], [-3.518, 9.079, 18.669], [2.057, 2.826, 18.633], [1.576, 7.274, 18.681], [-2.195, 11.416, 18.643], [-1.239, 2.523, 18.623], [-1.663, 7.01, 18.637]]}, "structure_relaxed_in_r2scan": {"lattice_angstrom": [[4.615, 2.664, 0.0], [-6.153, 10.658, 0.0], [0.018, -4.179, 35.404]], "species": ["Ti", "Ti", "Ti", "Ti", "Ti", "Ti", "Pd", "Pd", "Pd", "Pd", "Pd", "Ti", "Ti", "Ti", "Ti", "Ti", "Ti", "Si", "Si", "Si", "Si", "Si", "Si", "Si", "Si", "C", "C", "C", "C", "C", "C", "C", "C", "Si", "Si", "Si", "Si", "Si", "Si", "Si", "Si", "C", "C", "C", "C", "C", "C", "C", "C", "Si", "Si", "Si", "Si", "Si", "Si", "Si", "Si", "C", "C", "C", "C", "C", "C", "C", "C", "Si", "Si", "Si", "Si", "Si", "Si", "Si", "Si", "C", "C", "C", "C", "C", "C", "C", "C", "Si", "Si", "Si", "Si", "Si", "Si", "Si", "Si", "C", "C", "C", "C", "C", "C", "C", "C", "Si", "Si", "Si", "Si", "Si", "Si", "Si", "Si", "C", "C", "C", "C", "C", "C", "C", "C", "Si", "Si", "Si", "Si", "Si", "Si", "Si", "Si", "C", "C", "C", "C", "C", "C", "C", "C", "Si", "Si", "Si", "Si", "Si", "Si", "Si", "Si", "C", "C", "C", "C", "C", "C", "C", "C", "Si", "Si", "Si", "Si", "Si", "Si", "Si", "Si", "C", "C", "C", "C", "C", "C", "C", "C", "Ti", "Ti", "Ti", "Ti", "Ti", "Ti", "Pd", "Pd", "Pd", "Pd", "Pd", "Ti", "Ti", "Ti", "Ti", "Ti", "Ti", "Ti", "Ti", "Ti", "Ti", "Ti", "Ti", "Pd", "Pd", "Pd", "Ti", "Ti", "Ti", "Ti", "Ti", "Ti", "Pd", "Pd", "Pd"], "cartesian_positions_angstrom": [[2.214, 4.84, -14.602], [0.994, 2.344, -14.587], [0.261, 6.801, -14.61], [-3.241, 10.997, -14.568], [-2.886, 6.496, -14.513], [-4.737, 8.619, -14.502], [-1.034, 4.494, -14.613], [4.215, 2.694, -14.572], [-1.508, 8.872, -14.594], [-1.318, 6.357, -12.417], [-1.668, 11.462, -12.393], [2.953, 3.473, -12.361], [0.02, 8.987, -12.35], [-3.081, 8.838, -12.335], [1.668, 6.438, -12.4], [0.056, 3.552, -12.349], [-4.704, 11.41, -12.349], [-3.022, 7.074, -10.392], [-3.067, 12.382, -10.397], [-0.031, 7.108, -10.387], [0.0, 1.781, -10.408], [-1.544, 9.825, -10.385], [1.559, 4.468, -10.403], [-4.66, 9.706, -10.376], [-1.522, 4.5, -10.398], [0.001, 8.897, -9.787], [3.078, 3.539, -9.794], [-3.067, 8.871, -9.784], [-4.625, 11.512, -9.778], [0.008, 3.571, -9.792], [1.541, 6.247, -9.784], [-1.525, 6.222, -9.662], [-1.555, 11.543, -9.649], [3.075, 3.545, -7.891], [-4.621, 11.534, -7.882], [0.001, 8.889, -7.882], [-3.074, 8.88, -7.881], [0.002, 3.558, -7.892], [1.539, 6.229, -7.885], [-1.532, 6.222, -7.819], [-1.546, 11.545, -7.81], [3.078, 5.329, -7.274], [1.536, 2.66, -7.27], [-4.607, 7.992, -7.239], [0.013, 5.326, -7.244], [1.533, 7.996, -7.241], [-1.534, 8.006, -7.239], [4.608, 2.672, -7.238], [-3.09, 10.65, -7.236], [-4.609, 7.991, -5.346], [-3.084, 10.654, -5.345], [-3.08, 5.328, -5.348], [-1.537, 8.001, -5.346], [-1.538, 2.665, -5.364], [0.008, 5.326, -5.35], [-0.004, 0.007, -5.347], [1.538, 2.664, -5.362], [-1.539, 11.546, -4.724], [1.536, 0.891, -4.719], [0.001, 8.882, -4.714], [-3.076, 8.882, -4.714], [1.542, 6.217, -4.721], [-1.536, 6.218, -4.724], [3.072, 3.555, -4.725], [0.0, 3.549, -4.726], [-1.538, 11.546, -2.831], [1.538, 0.888, -2.831], [0.0, 8.882, -2.831], [-3.077, 8.882, -2.831], [1.538, 6.217, -2.831], [-1.538, 6.217, -2.831], [3.077, 3.553, -2.831], [0.0, 3.553, -2.831], [-3.077, 12.434, -2.204], [0.0, 1.776, -2.204], [-1.538, 9.77, -2.204], [-4.615, 9.77, -2.204], [0.0, 7.105, -2.204], [-3.077, 7.105, -2.204], [1.538, 4.441, -2.204], [-1.538, 4.441, -2.204], [-3.077, 12.434, -0.317], [0.0, 1.776, -0.317], [-1.538, 9.77, -0.317], [-4.615, 9.77, -0.317], [0.0, 7.105, -0.317], [-3.077, 7.105, -0.317], [1.538, 4.441, -0.317], [-1.538, 4.441, -0.317], [-4.615, 7.993, 0.307], [-3.077, 10.658, 0.307], [-3.077, 5.329, 0.307], [-1.538, 7.993, 0.307], [-1.538, 2.664, 0.307], [0.0, 5.329, 0.307], [0.0, 0.0, 0.307], [1.538, 2.664, 0.307], [-4.615, 7.993, 2.2], [-3.077, 10.658, 2.2], [-3.077, 5.329, 2.2], [-1.538, 7.993, 2.2], [-1.538, 2.664, 2.2], [0.0, 5.329, 2.2], [0.0, 0.0, 2.2], [1.538, 2.664, 2.2], [-3.077, 12.434, 2.831], [0.0, 1.776, 2.831], [-1.538, 9.77, 2.831], [-4.615, 9.77, 2.831], [0.0, 7.105, 2.831], [-3.077, 7.105, 2.831], [1.538, 4.441, 2.831], [-1.538, 4.441, 2.831], [-3.071, 12.437, 4.718], [0.006, 1.778, 4.715], [-1.537, 9.772, 4.721], [-4.611, 9.772, 4.72], [0.004, 7.108, 4.716], [-3.074, 7.109, 4.717], [1.543, 4.442, 4.715], [-1.534, 4.443, 4.717], [-1.535, 11.55, 5.355], [1.546, 0.891, 5.346], [0.004, 8.885, 5.346], [-3.076, 8.885, 5.354], [1.543, 6.217, 5.343], [-1.535, 6.222, 5.341], [3.083, 3.558, 5.344], [0.006, 3.552, 5.346], [-4.596, 11.554, 7.231], [3.092, 3.566, 7.227], [-1.535, 6.225, 7.225], [0.004, 8.884, 7.233], [0.01, 3.554, 7.231], [1.544, 6.217, 7.228], [-1.533, 11.554, 7.246], [-3.072, 8.888, 7.245], [-3.066, 5.328, 7.84], [-0.002, 5.33, 7.839], [1.566, 2.67, 7.852], [0.016, 0.024, 7.854], [0.001, 10.658, 7.867], [-1.533, 8.002, 7.857], [-3.071, 10.665, 7.879], [-1.53, 2.672, 7.864], [1.585, 2.68, 9.741], [-3.047, 5.297, 9.728], [0.018, 0.04, 9.74], [-0.022, 5.31, 9.727], [-0.036, 10.629, 9.765], [-1.545, 8.015, 9.757], [-3.046, 10.65, 9.782], [-1.524, 2.705, 9.762], [-1.537, 11.598, 10.389], [0.04, 8.842, 10.395], [-3.111, 8.862, 10.397], [1.5, 6.196, 10.374], [0.056, 3.546, 10.372], [-1.542, 6.244, 10.38], [3.108, 3.59, 10.433], [-4.586, 11.562, 10.44], [-4.709, 9.738, 11.904], [1.575, 4.479, 11.952], [-0.054, 7.032, 11.97], [3.099, 1.793, 11.97], [-3.177, 6.92, 11.977], [0.104, 1.865, 11.975], [-1.503, 4.475, 12.307], [-1.952, 9.304, 12.366], [-1.678, 7.046, 14.198], [-1.276, 2.467, 14.22], [-2.223, 11.375, 14.254], [1.908, 2.831, 14.213], [1.559, 7.276, 14.273], [-5.534, 10.991, 14.24], [-0.305, 9.362, 14.284], [0.068, 4.887, 14.277], [-3.547, 9.06, 14.338], [-0.121, 7.083, 16.449], [-0.648, 11.544, 16.474], [0.342, 2.62, 16.443], [-3.293, 6.814, 16.465], [-3.836, 11.27, 16.444], [1.78, 5.008, 16.441], [-1.929, 9.166, 16.455], [3.61, 2.975, 16.387], [-1.489, 4.694, 16.493], [-0.352, 9.33, 18.665], [0.607, 0.404, 18.609], [0.13, 4.863, 18.657], [-3.541, 9.059, 18.632], [2.037, 2.786, 18.627], [1.532, 7.256, 18.666], [-2.232, 11.373, 18.676], [-1.273, 2.51, 18.641], [-1.678, 6.957, 18.639]]}}], "notes_on_the_results": {"notes": ["the search could add or remove atoms at the chemical potentials given, as if from a reservoir, and the interface energy includes what that gained; had the two crystals been their only source, with pure elements left over, the same cells would give 1.57 J/m², or less if those elements reacted in turn"]}, "run_times": ["structure search with the learned potential PET-MAD, 2 runs (191 to 196 atoms): 651 to 974 s each on 16 vCPUs (AMD EPYC, Intel Xeon).", "r²SCAN relaxation in our DFT code, 2 runs (191 to 196 atoms): 262 to 430 s each on 16 vCPUs (Intel Xeon).", "r²SCAN single point in our DFT code (191 atoms): 1,498 s on 16 vCPUs (Intel Xeon).", "r²SCAN single point in our DFT code (196 atoms): 207 s on 16 vCPUs (Intel Xeon)."]}